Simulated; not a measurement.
{"formula": "VSiF6", "space_group": "R-3", "property": "effective masses", "method": {"name": "r²SCAN+U without spin–orbit coupling or phonons, as the bare bands' conductivity masses, averaged over each edge's carriers at 300 K", "program": "The DFT code and BoltzTraP2 26.3.1"}, "notes": ["A carrier's mass is the harmonic mean over directions.", "The distance to the next band is the least at one k-point, among the states within 0.1 eV of the edge.", "A density-of-states mass is that of one band with both spins which would hold as many carriers.", "The moments are held in their order, which a real crystal may have lost at 300 K. Another order, even of nearly the same energy, can halve or double a heavy mass.", "Values are capped at 50 mₑ. A heavier mass is only rough, and the interpolation's noise can make it far too light.", "These masses can depend strongly on the U, and with the same U two codes differed by a quarter in one of our tests. Real carriers in such a crystal may hop as small polarons, which are left out.", "Coordinates of k are in the reciprocal axes of the conventional cell.", "The remaining notes are on the crystal's structure and ground state.", "In our tests on five chlorides and bromides, the gap in r²SCAN with a U was up to 1.5 eV too narrow. We have tested no fluoride, whose gap may be several eV too narrow.", "r²SCAN+U can choose the wrong magnetic order, or give one to a crystal that really has none."], "caution": "Some of these results are doubtful; see the notes after them.", "structure": {"cell": {"a": 4.933, "c": 13.118}, "sites": [["V", "3a", 0, 0, 0], ["Si", "3b", 0, 0, 0.5], ["F", "18f", 0.027, 0.2925, 0.5744]], "relaxed_in": "r²SCAN+U (U = 1 eV on V)", "starting_structure": "a calculated one from the Alexandria database"}, "values": {"electron_mass_mₑ": 4.2, "electron_masses_by_direction_mₑ": {"in the ab plane": 5.0, "along c": 3.1}, "electron_density_of_states_mass_mₑ": 5.1, "effective_density_of_conduction_states_at_300_K_per_cm3": 2.9e+20, "conduction_bottom_at": "zone-boundary point k = (0, 0.5, 1)", "distance_to_the_next_conduction_band_of_its_spin_eV": 0.25, "distance_to_the_conduction_bottom_of_the_other_spin_eV": 0.6, "hole_mass_mₑ": "over 50", "hole_masses_by_direction_mₑ": {"in the ab plane": "over 50", "along c": "over 50"}, "hole_density_of_states_mass_mₑ": 40, "effective_density_of_valence_states_at_300_K_per_cm3": 6.4e+21, "valence_top_at": "zone-boundary point k = (0, 0, 1.5)", "distance_to_the_next_valence_band_of_its_spin_eV": 0.02, "distance_to_the_valence_top_of_the_other_spin_eV": "over 3"}, "ground_state": {"method": "r²SCAN+U", "program": "dft", "energy_above_hull_meV_per_atom": 0, "magnetic_order": "ferromagnetic", "kind_of_order_is_decided_in_this_method": false}, "notes_on_the_results": {"notes": ["Holes, whose edge lies at the zone-boundary point k = (0, 0, 1.5): 140 mₑ in the ab plane and 150 along c, with a harmonic mean of 140. Their density-of-states mass, that of one band with both spins which would hold as many carriers as all their valleys do, is 40.3 mₑ. At the edge's own wavevector, the next band of its spin lies 0.03 eV lower. Among the states within 0.1 eV of the edge, that vertical distance falls to about 0.02 eV. The other spin's edge lies about 4.83 eV lower.", "HSE06 puts the conduction bottom at Γ, so the electrons' masses may differ from these.", "The remaining notes are on the crystal's structure and ground state.", "The magnetic order is undecided, since the lowest states are too close to rank with confidence.", "The gap depends on the order: in r²SCAN+U and on the same k-points, another state, with opposed spins and no net moment, has a gap that is 0.12 eV wider."], "on_the_method": {"known_error": "We have no test on magnets or on bands as narrow as its electrons' and holes', whose masses depend strongly on the functional and the U, and whose real carriers often hop as small polarons."}}, "run_times": {"this_property": ["r²SCAN+U single point with band energies, 5 runs (8 atoms, 8×8×8 k-mesh, spin-polarised): from 6 s (bands at 28 k-points) to 13 s (bands at 320 k-points) on 16 vCPUs (AMD EPYC), summing to 51 s.", "BoltzTraP2, band interpolation and Boltzmann transport (8 atoms, 6 bands, 409 irreducible k-points): 12 s on 4 vCPUs (AMD EPYC).", "Together these used 14 vCPU-minutes."]}}